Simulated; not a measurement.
{"formula": "MnPtZn4", "space_group": "Cmmm", "property": "orbital make-up of the electronic states", "method": {"name": "r²SCAN, with Löwdin's projections of the states", "program": "our DFT code", "known_error": "In our tests on 61 crystals, our DFT code and VASP agreed within 0.05 eV on a centre and 1 point on a share nine times in ten, but another choice of orbitals often changes a share by 10 to 60% of itself, and typically moves a centre by 0.1 eV, or by 0.3 for an early metal's d and 0.7 for a metal's p."}, "notes": ["Our DFT code projects the states on free atoms' orbitals, made orthogonal by Löwdin's method, and our own script averages over energy, so counts and shares are approximate.", "A shell's centre is the mean energy of the middle 80% of its filled states, over all its element's atoms, and its marks are the means around their 10% and 90% points. Its count includes its share of the bonds, so a formally empty shell has one too.", "In our tests against measurement (in arXiv:1505.05245 and arXiv:2007.11150), r²SCAN put the d states of Zn and Cd 1.6 to 3.2 eV too high.", "Energies are from the Fermi level, and states are counted down to −12 eV, or −17 for Zn 3d. A shell may have gaps between its marks, so its centre is a mean and needn't be a level. Weight in a distant band can pull a mark far out, and the centre too.", "Densities of states are of both spins, and are converged to about 5%, except beside narrow peaks and in dips. Those at the Fermi level are averaged over about 0.1 eV, so beside a steep edge they take in its tail.", "These states are calculated without spin–orbit coupling, which would split Pt 5d.", "The remaining notes are on the crystal's structure and ground state.", "r²SCAN can give a metal moments that are too large, or that the real one lacks, and can choose the wrong order."], "caution": "Some of these results are doubtful; see the notes after them.", "values": {"filled_shells": {"Mn 3d": {"electrons_per_atom": 5.7, "centre_eV": -3.36, "lower_mark_eV": -5.3, "upper_mark_eV": -1.6}, "Pt 5d": {"electrons_per_atom": 9.3, "centre_eV": -3.88, "lower_mark_eV": -6.0, "upper_mark_eV": -2.1}, "Zn 3d": {"electrons_per_atom": 10.0, "centre_eV": -7.91, "lower_mark_eV": -8.5, "upper_mark_eV": -7.3}}, "states_at_the_fermi_level_per_eV_per_atom": 0.28, "mean_states_per_eV_per_atom_in_ranges_from_the_fermi_level": {"−1.5 to 0 eV": 0.3, "−0.3 to 0 eV": 0.29, "0 to 0.3 eV": 0.31, "0 to 1.5 eV": 0.4}, "shares_at_the_fermi_level_percent": {"Mn 3d": 19, "Pt 5d": 11, "Zn 3d": 2, "the rest": 68}, "states_at_the_fermi_level_per_eV_per_atom_of_its_element": {"Mn 3d": 0.32, "Pt 5d": 0.18, "Zn 3d": 0.008}}, "structure": {"cell": {"a": 3.888, "b": 11.484, "c": 3.817}, "sites": [["Mn", "2a", 0, 0, 0], ["Pt", "2c", 0.5, 0, 0.5], ["Zn", "4i", 0, 0.3315, 0], ["Zn", "4j", 0, 0.1633, 0.5]], "relaxed_in": "r²SCAN", "starting_structure": "a calculated one from the Alexandria database"}, "ground_state": {"method": "r²SCAN", "program": "our DFT code", "energy_above_hull_meV_per_atom": 45, "magnetic_order": "antiferromagnetic"}, "notes_on_the_results": {"notes": ["Within 1.5 eV of the Fermi level the density of states, per eV and atom and averaged over about 0.1 eV, is highest (0.51) at +1.05 eV. Within 1.5 eV of the Fermi level it is lowest (0.25) at −0.65 eV.", "The rest of the states lies in shells that aren't named, such as most elements' outer s, or in no orbital, as between the atoms. At the Fermi level it is so large that the named shells are a poor description. Most metals' empty p shells aren't projected on, so their neighbours' counts and shares take in part of that weight.", "The remaining notes are on the crystal's structure and ground state.", "In its magnetic order, a distortion strains the crystal by up to 0.3%, which is averaged out in the structure that is given."]}, "run_times": {"this_property": ["Our DFT code, r²SCAN single point with density of states (12 atoms, 270 k-points, 1,836-point k-mesh for the density of states, spin-polarised): 38 s on 16 vCPUs (AMD EPYC)."]}}